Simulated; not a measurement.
{"formula": "Y2Pd5Si2", "space_group": "P4/mmm", "property": "surface energy and work function", "of": {"face": "(0 0 1)", "termination": "half a plane of Y, with Si at 1.17 Å beneath it as cut"}, "method": {"name": "r²SCAN on a slab", "program": "dft", "known_error": "In our r²SCAN tests, work functions were 0.2 eV too low on average and up to 0.7 (37 faces of 16 crystals), and five elements' mean surface energies within 21% of measurement; compounds' are untested."}, "notes": ["The surface stress is rough: in our test on one face of a metal, it went from 0.8 to 1.9 N/m with the mesh and the thickness.", "The cut leaves half of one plane on each side, and a face that ends in a whole plane can have very different values.", "The cut breaks 23.4 Y–Pd (3.18 Å), 23.4 Y–Si (3.15 Å) and 5.8 Si–Si (2.34 Å) bonds per nm², for the two new faces together.", "The slab is bare and stoichiometric. A learned potential (PET-OMat) chose its cut and starting positions, from which r²SCAN relaxed it. A reconstruction may have been missed, and no other thickness was tried."], "values": {"surface_energy_J_per_m2": 1.72, "work_function_eV": 2.99, "tensile_surface_stress_averaged_over_directions_N_per_m": 1.3, "outer_atoms_move_out_from_slab_middle_A": {"Y": -0.37}}, "structure": {"cell": {"a": 4.137, "c": 8.971}, "sites": [["Y", "1a", 0, 0, 0], ["Y", "1b", 0, 0, 0.5], ["Pd", "1c", 0.5, 0.5, 0], ["Pd", "4i", 0, 0.5, 0.2311], ["Si", "2h", 0.5, 0.5, 0.3697]], "relaxed_in": "r²SCAN", "starting_structure": "a calculated one from the Alexandria database", "slab": {"atoms": 36, "thickness_A": 17.9, "surface_cell": {"a": 4.14, "b": 8.27, "gamma": 90.0}}}, "ground_state": {"method": "r²SCAN", "program": "dft", "energy_above_hull_meV_per_atom": 0, "magnetic_order": "none"}, "notes_on_the_results": {"notes": ["Another cut of this face gives 1.54 J/m², as the mean of its two sides."]}, "run_times": {"this_property": ["The learned potential PET-OMat, first guess at the structure, which DFT may not use (9 atoms): 9 s on 4 vCPUs (AMD EPYC).", "The learned potential PET-OMat, screening and relaxations of candidate slabs, 4 runs (at most 112 atoms): from 29 s (1 face) to 3.5 min (12 faces) on 16 vCPUs (AMD EPYC), summing to 5.9 min.", "r²SCAN relaxation in a fixed cell, 6 runs (cell with vacuum): from 15 s (18 atoms, 81 k-points, 4 steps) to 3.9 min (54 atoms, 18 k-points, 5 steps) on 16 vCPUs (Intel Xeon), summing to 9.6 min.", "r²SCAN single point, 12 runs: from 13 s (9 atoms, 1,512 k-points) to 3.0 min (54 atoms, 42 k-points, cell with vacuum) on 16 vCPUs, summing to 13 min.", "Together these used 7.7 vCPU-hours.", "These runs were for 6 cuts of its faces together."]}}